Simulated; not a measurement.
{"formula": "SnS2", "space_group": "P-3m1", "property": "the optical frequencies, with the atoms that move in each", "method": {"name": "lattice dynamics at Γ, starting from the crystal as relaxed in r²SCANh", "program": "our DFT code", "run_in": "r²SCANh", "as_run": ["Our DFT code calculated the vibrations at Γ by perturbation theory in r²SCANh, for the relaxed crystal."], "in_general": "The harmonic frequencies at the zone centre of the primitive cell are calculated in the ground state's own method and magnetic order, for a metal or an insulator. They leave out the longitudinal shift, anharmonicity and the rest of the zone, so they can't show that a crystal is stable. Against 15 or more crystals' measurements, r²SCAN's and HSE06's highest frequency was typically 2 or 3% off, more if soft. Our DFT code gives the force constants, or VASP the forces on displaced atoms, from which our own scripts take them. The scripts impose the crystal's symmetry and the acoustic sum rule, and find the modes."}, "notes": ["Our DFT code calculated the vibrations at Γ by perturbation theory in r²SCANh, for the relaxed crystal."], "values": {"lowest_optical_vibration_at_Γ_in_cm⁻¹": 206, "highest_vibration_at_Γ_without_the_longitudinal_shift_in_cm⁻¹": 350}, "structure": {"cell": {"a": 3.667, "c": 6.276}, "sites": [["Sn", "1a", 0, 0, 0], ["S", "2d", "1/3", "2/3", 0.2312]], "relaxed_in": "r²SCANh", "starting_structure": "a measured one from the Crystallography Open Database"}, "notes_on_the_results": {"notes": ["Optical vibrations at Γ in cm⁻¹, each with the element that has the largest share of its kinetic energy: 206 (×2, 100% S), 209 (×2, 65% S), 319 (100% S), 350 (65% S). In a polar crystal these are the transverse frequencies.", "Each element's frequency in cm⁻¹, if one of its atoms moved in every primitive cell, all in step, with the other atoms held, as a root mean square over sites and directions: Sn 157 and S 232. That leaves out the forces between an atom and its own copies, the nearest 3.7 Å away, so an atom that moved alone could be far faster. The root mean square of all the frequencies at Γ, with the three acoustic ones as zero, is 210 cm⁻¹."]}, "run_times": {"this_calculation": ["Our DFT code, r²SCANh DFPT Γ-point phonons with their ground state (3 atoms, 243 k-points): 89 s on 16 vCPUs (Intel Xeon)."]}}